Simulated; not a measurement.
{"formula": "Ti2PdPtAl2", "space_group": "P-6m2", "property": "relaxed structure and formation energy", "method": {"name": "r²SCAN", "program": "dft", "known_error": "On alloys and other crystals with few anions or none in our tests, it missed measured formation enthalpies by 0.05 eV per atom and volumes by 1.5% on average. Its competing phases and elements may have used any of our builds. Put on one zero, their energies agreed within 0.13 meV per atom in nine of ten, but about one magnetic run in fifty ended in another state."}, "notes": ["A learned potential took the relaxation's first steps, and DFT finished it. No distortion of lower symmetry was looked for, except any that an order of spins or orbitals brings, so the crystal may be unstable against one.", "The values with spin–orbit coupling rest on a further run, with no atom moved and the spins started along c. All the others leave it out.", "The hull is built from a list of measured and predicted phases of these elements, in the same method. Most of those were relaxed by a learned potential and then loosely by DFT, which in a few left the potential's cell as it was.", "In our tests the cohesive energies of 22 transition metals missed by 0.4 eV per atom on average, and a compound carries its elements' errors in proportion.", "The states at the Fermi level are averaged over about 0.1 eV.", "A label such as Al1 counts that element's sites, in the structure's order.", "The formation energy is relative to ω-Ti (lower in r²SCAN than its usual form), fcc Pd (ferromagnetic in r²SCAN, unlike the real metal; the moments lower that metal by about 10 meV per Pd atom), fcc Pt and fcc Al.", "Our list of phases has no other structure of this formula, so none was compared.", "r²SCAN can give a metal moments that are too large, or that the real one lacks, and can choose the wrong order."], "structure": {"cell": {"a": 4.41, "c": 5.462}, "sites": [["Ti", "2g", 0, 0, 0.2553], ["Pd", "1c", "1/3", "2/3", 0], ["Pt", "1f", "2/3", "1/3", 0.5], ["Al", "1d", "1/3", "2/3", 0.5], ["Al", "1e", "2/3", "1/3", 0]], "relaxed_in": "r²SCAN", "before_relaxation": {"source": "a calculated one from the Open Quantum Materials Database", "space_group": "P-6m2", "cell": {"a": 4.46, "c": 5.352}, "sites": [["Ti", "2g", 0, 0, 0.2511], ["Pd", "1c", "1/3", "2/3", 0], ["Pt", "1f", "2/3", "1/3", 0.5], ["Al", "1d", "1/3", "2/3", 0.5], ["Al", "1e", "2/3", "1/3", 0]]}}, "values": {"formation_energy_eV_per_atom": -0.842, "energy_above_hull_meV_per_atom": 5, "cohesive_energy_eV_per_atom": 5.23, "band_gap_eV": 0.0, "states_at_fermi_level_per_eV_per_atom": 0.46, "unenhanced_sommerfeld_coefficient_mJ_per_K2_per_mol_of_atoms": 1.09, "density_g_per_cm3": 8.15, "volume_Å3_per_atom": 15.33, "magnetic_order": "antiferromagnetic", "kind_of_order_is_decided_in_this_method": true, "net_moment_μB_per_formula_unit": 0.0, "formation_energy_with_spin_orbit_eV_per_atom": -0.841, "band_gap_with_spin_orbit_eV": 0.0, "states_at_fermi_level_with_spin_orbit_per_eV_per_atom": 0.47, "dimensions_of_bonding": 3, "is_polar": false, "nearest_neighbours_Å": {"Pd–Al": 2.55, "Pt–Al": 2.55, "Ti–Ti": 2.67}, "neighbours": {"Ti": "2 Ti at 2.67 and 2.79 Å, 6 Al (3 at 2.88 and 3 at 2.90 Å), 3 Pt at 2.88 Å and 3 Pd at 2.90 Å", "Pd": "5 Al (3 at 2.55 and 2 at 2.73 Å) and 6 Ti at 2.90 Å", "Pt": "5 Al (3 at 2.55 and 2 at 2.73 Å) and 6 Ti at 2.88 Å", "Al1": "3 Pt at 2.55 Å, 2 Pd at 2.73 Å and 6 Ti at 2.88 Å", "Al2": "3 Pd at 2.55 Å, 2 Pt at 2.73 Å and 6 Ti at 2.90 Å"}, "shortest_distances_of_other_pairs_Å": {"Pd–Pt": 3.73, "Al–Al": 3.73}, "lowest_mixture_of_other_formulas": [{"formula": "TiPtAl", "space_group": "P-62c", "share_of_atoms": 0.333, "formation_energy_eV_per_atom": -0.994, "structure_is_by_analogy": true}, {"formula": "PdAl", "space_group": "P2_13", "share_of_atoms": 0.278, "formation_energy_eV_per_atom": -0.926, "structure_is_from": "the Materials Project"}, {"formula": "Ti3Pt", "space_group": "Pm-3n", "share_of_atoms": 0.222, "formation_energy_eV_per_atom": -0.694, "structure_is_from": "the Materials Project"}, {"formula": "Ti2PdAl3", "space_group": "P6_3/mmc", "share_of_atoms": 0.167, "formation_energy_eV_per_atom": -0.625, "structure_is_by_analogy": true}], "energy_above_that_mixture_meV_per_atom": 5}, "notes_on_the_results": {"notes": ["The relaxed crystal is itself among the listed phases, one from OQMD."]}, "run_times": {"relaxation_and_ground_state": ["The learned potential PET-MAD, first guess at the structure, which DFT may not use (6 atoms): 11 s on 4 vCPUs (AMD EPYC).", "r²SCAN single point, 11 runs: from 8 s (6 atoms, 448 k-points, light settings) to 38 s (12 atoms, 224 k-points, spin-polarised, light settings) on 4 vCPUs (AMD EPYC), summing to 3.7 min.", "r²SCAN single point, 7 runs (spin-polarised): from 13 s (12 atoms, 256 k-points, light settings) to 57 s (24 atoms, 288 k-points) on 16 vCPUs (AMD EPYC), summing to 3.2 min.", "r²SCAN relaxation, 9 runs (spin-polarised): from 10 s (6 atoms, 567 k-points, 6 steps) to 84 s (24 atoms, 288 k-points, 4 steps) on 16 vCPUs (AMD EPYC), summing to 5.0 min.", "r²SCAN relaxation, 2 runs (6 atoms): 16 s (567 k-points, 6 steps) and 19 s (1,089 k-points, 5 steps) on 4 vCPUs (AMD EPYC).", "r²SCAN single point with band energies (12 atoms, 864 k-points, bands at 120 k-points, spin-polarised): 29 s on 16 vCPUs (AMD EPYC).", "r²SCAN single point with density of states (12 atoms, 147 k-points, 1,176-point k-mesh for the density of states, spin-polarised): 16 s on 16 vCPUs (AMD EPYC).", "r²SCAN+SOC single point with density of states (12 atoms, 147 k-points, 1,176-point k-mesh for the density of states): 28 s on 16 vCPUs (AMD EPYC).", "Together these used 2.8 vCPU-hours."]}}